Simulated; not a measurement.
{"formula": "Ca2Hf7O16", "space_group": "R-3", "property": "spin–orbit splittings at the band edges", "method": {"name": "r²SCAN with spin–orbit coupling", "program": "dft", "known_error": "In our tests on 11 semiconductors with no atom heavier than tellurium, r²SCAN's split-off energies were typically 5% under the measured ones (in Carrier and Wei, arXiv:cond-mat/0403409), while its gaps are usually too narrow, and its spin splittings have had only one test against measurement (Sakano et al., arXiv:1205.3005)."}, "notes": ["The bands, and so the gap, were made self-consistent with spin–orbit coupling, with no atom moved.", "The crystal has an inversion, which with time reversal keeps every level twofold, so no band's spins are split.", "Coordinates of k are in the reciprocal axes of the conventional cell.", "The remaining notes are on the crystal's structure and ground state.", "The gap in r²SCAN is typically 20 to 30% too narrow, by our tests."], "values": {"r²SCAN_gap_without_the_coupling_eV": 4.91, "r²SCAN_gap_with_the_coupling_eV": 4.9, "valence_top_at": "zone-boundary point k = (0, 0, 1.5)", "conduction_bottom_at": "near k = (0.57, −0.36, 1.09)", "valence_spin_splitting_meV": 0, "valence_spin_splitting_coefficient_α_eV_Å": 0, "conduction_spin_splitting_meV": 0, "conduction_spin_splitting_coefficient_α_eV_Å": 0}, "structure": {"cell": {"a": 6.327, "c": 26.355}, "sites": [["Ca", "6c", 0, 0, 0.3333], ["Hf", "3a", 0, 0, 0], ["Hf", "18f", 0.0016, 0.3725, 0.8859], ["O", "6c", 0, 0, 0.238], ["O", "6c", 0, 0, 0.4263], ["O", "18f", 0.0077, 0.2882, 0.9596], ["O", "18f", 0.0135, 0.2877, 0.1361]], "relaxed_in": "r²SCAN", "starting_structure": "a calculated one from the Materials Project"}, "ground_state": {"method": "r²SCAN", "program": "dft", "energy_above_hull_meV_per_atom": 3, "magnetic_order": "none"}, "notes_on_the_results": {"notes": ["Without the coupling, neither edge is a threefold level that lies clear of the other bands, so no split-off energy is given."]}, "run_times": {"this_property": ["r²SCAN+SOC single point with band energies (25 atoms, 32 k-points, with a search for the band edges): 7.7 min on 16 vCPUs (AMD EPYC)."]}}